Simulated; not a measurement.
{"step": "MoO2(acac)2* → MoO2(acac)* + acac*", "covered_by": "Zn*, 25 in the cell, or 14.3 a nm²", "abbreviations": {"acac": "acetylacetonate, C5H7O2"}, "face": "Mo(110)", "about": "Part of a network of reactions for the thermal atomic layer deposition of Mo on itself. The slab was cut from the crystal at rev-vdW-DF2's lattice (a = 3.149 Å), and is 6.7 Å thick, with its lowest 50% of atoms held. In rev-vdW-DF2's tests of this slab with Cl, CO and an adatom, a finer k-mesh than the energies' moved an energy of adsorption by up to 0.03 eV (1.5%), a wider cell (where the site was the same) by 0.02 eV (0.8%), and more held layers by 0.02 eV (0.9%), where the percentages are of those energies' mean size. ", "method": "Plane-wave PAW DFT in our DFT code. rev-vdW-DF2 made the structures and vibrations, from starts that learned potentials proposed, and r²SCAN+rVV10, optB88-vdW and RPBE are single points on those structures. optB88-vdW is close kin to rev-vdW-DF2, so their agreement shows little. RPBE has no dispersion, so it binds large fragments too weakly, to the slab and to each other. A star marks what is adsorbed. Energies are electronic, with no zero-point energy unless they say so. PET-MAD ran with D3 dispersion. The slab is Mo100, with its lowest 50 atoms held, in a cell of 1.75 nm² by 30 Å, with a dipole correction. Its k-mesh is 2×2 shifted for structures and 3×3 for energies, which are extrapolated from a Gaussian smearing of 0.2 eV. Each energy had a search for lower electronic states. rev-vdW-DF2's also tested for a magnet, and the other methods have spin only where it found one. In a bond or a structure the slab's atoms are marked (s) and the layer's (l), and z is from the slab's highest atom under the layer alone. Atoms count as bonded within 1.22 times the sum of their covalent radii plus 0.1 Å, and hollows of different stacking aren't told apart. Wavenumbers are with the slab held still, so by the reduced mass the stretch of a bond to one of its atoms is too low, by up to about half where that atom is much the lighter. The layer is held still too, so the stretch of a heavy atom's bond to one of its light atoms can be several times too low. The layer serves as the surface. Its atoms stay near their places in the lowest arrangement found in which all touch the slab, and none of the slab's moves by over about 1.8 Å. Each energy is taken against that layer alone. Whatever the equation names is added to the whole layer. Whether such a layer would form, or last at a process's temperature, isn't tested here. Each reactant and product is at its lowest found, in a cell of its own with the whole layer. But MoO2(acac)2* was sought by landing the free molecule, so a lower form may lie behind a barrier. A path may pass through such a form, and the values still count from the given one.", "the_layer_alone_in_rev-vdW-DF2": {"copies_by_their_bonds": {"Zn to 4 Mo": 25}, "contacts_of_bonding_length_between_copies": {"Zn–Zn": 50}}, "search": "The learned potential PET-MAD began 32 scans, and refined the lowest. DFT tried 4 of its lowest paths, and a lower one may exist. Moves between sites are taken to be faster than the step.", "known_errors": ["Against 15 barriers of small molecules on Ru, Rh, Ir and NiAl, derived from measurements (three are those of functionals that match molecular beams, one of them RPBE), the mean absolute error was 0.41 eV (46% of the mean size) in rev-vdW-DF2, 0.50 (55%) in r²SCAN+rVV10, 0.35 (39%) in optB88-vdW and 0.16 (18%) in RPBE. On average rev-vdW-DF2 put the 7 from the gas 0.56 eV (77%) too low, the 5 splittings on the surface 0.29 eV (31%) too low and the 3 recombinations 0.28 eV (22%) too high. In rev-vdW-DF2, 29 differences between them of over 0.2 eV (0.87 on average) were 58% off, and 86% had the right sign. So rev-vdW-DF2 missed our pass mark (0.2 eV and 25%, with differences under 50% off and 85% right in sign). RPBE met it. Trends between faces are barely tested. No measured case had a halogen, a precursor or a large ligand, or was on Mo or a silicide.", "In all 26 whole reactions that were checked against tabulated enthalpies (of metal halides, carbonyls and RuO₄), all four methods put the way from the gaseous precursor to the film too far uphill, by a mean 1.6 to 1.9 eV a molecule (47% to 57% of the mean size). Their spread doesn't show this error, and how it's shared among the steps is unknown.", "That check is of clean faces. Among spectators only two values were checked, water's binding among O on Ru and CO's barrier to burning among O on Rh (with 0.44 of a layer, against the measured 0.5), and the mean absolute error was 0.18 eV (20% of the mean size) in rev-vdW-DF2, 0.33 (37%) in r²SCAN+rVV10, 0.18 (21%) in optB88-vdW and 0.27 (30%) in RPBE. These are too few for a pass.", "A lower arrangement may exist. A fragment that is no step's reactant has seldom had such a start.", "Of 161 random states and tops on covered faces, a search twice as long from another seed found one lower by over 0.1 eV for 29 (18%), by 1.12 eV at most, and only a higher one for 25. It found one for 1 of the 2 that had none.", "In 14 random cases with no spin in the narrower cells, VASP's r²SCAN+rVV10 gave the saddles' heights over their two ends within 0.008 eV of this program's on average (1.0% of their mean size), and 0.04 eV at worst."], "outcome": "The top is a saddle that was converged on DFT's forces, with a negative curvature along its mode. DFT relaxations from its two sides gave the structures before and after it. Those could stop at 0.05 eV/Å, so either may be a shelf and no true minimum. It's the highest point of a path of several stages, not all of which DFT followed.", "top_above_the_reactants_eV": {"covered": {"r²SCAN+rVV10": 1.05, "optB88-vdW": 1.02, "RPBE": 1.2}}, "top_above_the_free_molecule_eV": {"covered": {"r²SCAN+rVV10": -1.33, "optB88-vdW": -0.93, "RPBE": 1.36, "signs": "differ, but only by RPBE's"}, "clean": {"rev-vdW-DF2": -5.96, "r²SCAN+rVV10": -6.57, "optB88-vdW": -5.92, "RPBE": -2.52}}, "rise_of_the_top_from_the_clean_face_eV": {"rev-vdW-DF2": 5.35, "r²SCAN+rVV10": 5.25, "optB88-vdW": 4.98, "RPBE": 3.87, "range": "1.48 eV, 30% of their mean size (0.37 eV without RPBE)", "signs": "agree"}, "rates": {"about": "By transition-state theory, at kT/h over the highest in free energy of the top and the two sides, with no tunnelling, diffusion or count of equivalent paths. Where two fragments meet, a constant is per site, and is to be multiplied by both coverages. The adsorbate's atoms vibrate harmonically on a rigid slab, with imaginary modes and those under 50 cm⁻¹ raised to that, which understates the entropy of what is loosely bound. They leave out the layer's own vibrations and the entropy of its arrangements. The products apart have no energy here, so no rise to them is counted.", "°C": [200, 300, 400], "forward": {"rev-vdW-DF2_zero_point_change_to_the_top_eV": -0.06, "rev-vdW-DF2_prefactor_over_the_top_at_300_°C_per_s": "1.5e+13", "log10_rate_constant_per_s": {"rev-vdW-DF2": [2.3, 4.3, 5.6], "r²SCAN+rVV10": [2.5, 4.4, 5.8], "optB88-vdW": [2.8, 4.7, 6.0], "RPBE": [0.9, 3.1, 4.7], "range": [1.9, 1.6, 1.3], "range_without_RPBE": [0.5, 0.4, 0.4]}}, "from_the_gas": {"about": "Of an ideal gas that is trapped at every collision, and then either leaves or takes this step, on 15 sites a nm².", "collisions_per_site_and_s_at_10_Pa": [4500.0, 4100.0, 3700.0], "log10_chance_per_collision": {"rev-vdW-DF2": [-0.1, -0.5, -1.1], "r²SCAN+rVV10": [0.0, 0.0, 0.0], "optB88-vdW": [0.0, 0.0, 0.0], "RPBE": [-20.2, -17.7, -15.8], "range": [20.2, 17.7, 15.8], "range_without_RPBE": [0.1, 0.5, 1.1]}}}, "in_rev-vdW-DF2": {"apart": {"MoO2(acac)2*": "O to 1 Zn; O to 3 Zn"}, "along_the_path": {"before": {"eV_against_the_top_on_the_structures_mesh": -0.56, "parting_Mo1–O7_Å": 2.08, "bonded": "O to 1 Zn (×2); O to 2 Zn"}, "top": {"eV_against_the_top_on_the_structures_mesh": 0.0, "parting_Mo1–O7_Å": 3.06, "bonded": "O to 1 Zn; O to 2 Zn (×2)"}, "after": {"eV_against_the_top_on_the_structures_mesh": -0.08, "parting_Mo1–O7_Å": 3.89, "bonded": "O to 2 Zn (×3)"}}, "at_the_top": {"bonds_to_the_slab_Å": {"O7–Zn(l)": [2.16], "O15–Zn(l)": [2.09, 2.24], "O31–Zn(l)": [2.07, 2.09]}, "own_bonds_Å": {"C2–C6": 1.5, "C6–O7": 1.3, "C6–C8": 1.4, "C8–C10": 1.41, "C10–C11": 1.5, "C10–O15": 1.29, "C16–C20": 1.49, "Mo1–O21": 2.0, "C20–O21": 1.32, "C20–C22": 1.4, "C22–C24": 1.4, "C24–C25": 1.49, "Mo1–O29": 1.98, "C24–O29": 1.32, "Mo1–O30": 1.7, "Mo1–O31": 1.85}, "bader_charge_e": -1.24, "bader_charges_e": {"Mo1": 2.21, "C2": 0.0, "C6": 0.71, "O7": -1.18, "C8": -0.04, "C10": 0.73, "C11": 0.01, "O15": -1.18, "C16": 0.02, "C20": 0.64, "O21": -1.13, "C22": -0.03, "C24": 0.64, "C25": 0.02, "O29": -1.12, "O30": -0.83, "O31": -1.09}, "work_function_eV": {"the_layer_alone": 4.58, "with_it": 3.9}, "moment_of_the_cell_μB": 1.45, "wavenumbers_cm-1": "54i 29 39 50 58 65 68 75 84 92 103 105 110 115 124 132 135 143 170 173 177 188 194 204 232 252 258 306 327 383 405 413 468 477 506 522 591 596 610 612 644 661 779 789 915 920 927 929 936 993 994 1000 1000 1003 1004 1006 1010 1153 1176 1256 1259 1306 1327 1338 1339 1347 1347 1366 1398 1407 1409 1409 1420 1423 1425 1451 1484 1510 1515 2883 2898 2905 2911 2973 2974 2982 2984 3041 3044 3046 3046 3106 3107", "structure_Å": "Mo1 0.00 0.00 5.37; C2 1.82 3.87 5.75; H3 2.47 3.00 5.92; H4 2.38 4.57 5.10; H5 1.61 4.38 6.70; C6 0.58 3.43 5.04; O7 0.76 2.64 4.03; C8 -0.68 3.87 5.47; H9 -0.70 4.49 6.36; C10 -1.92 3.48 4.93; C11 -3.19 3.93 5.57; H12 -3.03 4.42 6.54; H13 -3.70 4.64 4.89; H14 -3.87 3.07 5.69; O15 -2.01 2.75 3.87; C16 4.26 -0.27 6.04; H17 4.60 0.20 5.10; H18 4.96 -1.06 6.32; H19 4.28 0.53 6.81; C20 2.87 -0.78 5.87; O21 1.98 0.15 5.58; C22 2.56 -2.13 5.99; H23 3.38 -2.82 6.19; C24 1.27 -2.67 5.91; C25 1.00 -4.13 6.08; H26 0.30 -4.30 6.91; H27 1.93 -4.69 6.25; H28 0.52 -4.52 5.17; O29 0.19 -1.94 5.70; O30 -0.85 0.79 6.61; O31 -0.77 0.02 3.68; Zn(l) -0.46 2.75 2.25; Zn(l) -3.33 2.68 2.24; Zn(l) 0.60 0.03 2.13; Zn(l) -2.26 -0.02 2.21"}}, "notes": ["MoO2(acac)2* is bound differently on the clean face (Mo to 4 Mo; C to 1 Mo (×2); C to 3 Mo; H to 1 Mo; O to 1 Mo; O to 3 Mo (×2)), so the two faces' values are of unlike states.", "MoO2(acac)2* is taken as it lands from the gas, with no full bond from its Mo to the slab. A form with one may be much lower, and may be the one in which it lands on another face.", "The two faces' tops are bound in unlike ways, so their difference includes a change of path.", "In RPBE the reactant lies above the free molecule at this structure, so barriers and rates from that state mean little there."], "doubts": ["Some of these results are doubtful; see the notes after them."], "notes_on_the_results": {"doubts": ["In rev-vdW-DF2 1 of 4 starts of MoO2(acac)2* on the clean face didn't stay as they were. The lowest of those became MoO(acac)2* + O*, 0.04 eV below the given state, which may be short-lived."]}, "run_times": ["a search for a fragment's layers with the learned potential PET-MAD (137 atoms): 2,254 s on 16 vCPUs (AMD EPYC).", "anneals by molecular dynamics, and relaxations with a learned potential, and not DFT (125 atoms): 164 s on one shared H100.", "relaxations with a learned potential, and not DFT (125 atoms): 1 s on one shared H100.", "rev-vdW-DF2 relaxation of a slab in our DFT code (125 atoms): 340 s on 16 vCPUs (Intel Xeon).", "rev-vdW-DF2 single point on a slab in our DFT code, with a search for lower electronic states, 2 runs (125 atoms): 141 to 815 s each on 16 vCPUs (AMD EPYC, Intel Xeon).", "a search for a fragment's poses with the learned potential PET-MAD (156 atoms): 1,525 s on 16 vCPUs (AMD EPYC).", "a search for a step's saddles with the learned potential PET-MAD (156 atoms): 3,535 s on 16 vCPUs (Intel Xeon).", "rev-vdW-DF2 search for a saddle and its ends in our DFT code, with the learned potential PET-MAD choosing the steps (156 atoms): 22,473 s on 16 vCPUs (AMD EPYC).", "a run of our DFT code that needed more memory, 3 runs (125 to 156 atoms): 323 to 1,192 s each on 16 vCPUs (AMD EPYC, Intel Xeon).", "rev-vdW-DF2 single point on a slab in our DFT code, with a search for lower electronic states, 3 runs (125 to 156 atoms): 570 to 1,229 s each on 32 vCPUs (AMD EPYC, Intel Xeon).", "r²SCAN+rVV10 single point on a slab in our DFT code, with a search for lower electronic states (125 atoms): 1,490 s on 16 vCPUs (AMD EPYC).", "optB88-vdW single point on a slab in our DFT code, with a search for lower electronic states (125 atoms): 307 s on 16 vCPUs (Intel Xeon).", "RPBE single point on a slab in our DFT code, with a search for lower electronic states (125 atoms): 145 s on 16 vCPUs (AMD EPYC).", "r²SCAN+rVV10 single point on a slab in our DFT code, with a search for lower electronic states, 2 runs (156 atoms): 980 to 1,317 s each on 32 vCPUs (AMD EPYC, Intel Xeon).", "optB88-vdW single point on a slab in our DFT code, with a search for lower electronic states, 2 runs (156 atoms): 409 to 684 s each on 32 vCPUs (AMD EPYC).", "RPBE single point on a slab in our DFT code, with a search for lower electronic states, 2 runs (156 atoms): 382 to 481 s each on 32 vCPUs (AMD EPYC).", "rev-vdW-DF2 force constants of an adsorbate by finite differences in our DFT code, 12 runs (156 atoms): 1,988 to 6,098 s each on 16 vCPUs (AMD EPYC, Intel Xeon).", "rev-vdW-DF2 search for a saddle and its ends in our DFT code, with the learned potential PET-MAD choosing the steps (156 atoms): 18,676 s on 32 vCPUs (AMD EPYC)."]}